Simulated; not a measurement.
{"subject": "Segregation of Si in place of Ni to the coincidence interface of NiAl(110) with Si-terminated 3C-SiC(111)", "series": ["Guests in place of Ni at the coincidence interface of NiAl(110) with Si-terminated 3C-SiC(111), in which the guest changes", "Si in place of Ni at the interfaces of NiAl (CsCl type), in which the other material or the faces that meet changes"], "method": "Plane-wave PAW r²SCAN, at a cutoff of 480 eV, with no spin–orbit coupling, zero-point energy or entropy. The periodic cell has 232 sites and one guest for every 1.16 nm² of the interface, 8.1 Å from its images. Its size is fixed, and its second interface, whose atoms are held, is 12.2 Å away across the NiAl. The learned potential PET-MAD proposed forms at the interface from 82 starts. r²SCAN relaxed 7 of those forms, mostly the likeliest to be lowest. The perfect crystal, in a cell of 128 sites, was searched likewise. Throughout, the perfect crystal included, the guest replaces one Ni atom. It may prefer another sort of site, which isn't compared here. A guest beside a vacancy wasn't tried, and a large one may lie lower there. Nor was it tried on the sites of the SiC or inside that, where it may lie lower. Relaxations ran to 0.015 eV/Å, looser than the program's default, on 3 k-points with a Gaussian smearing of 0.25 eV. Each energy is a single point on 22 k-points, at a smearing of 0.15 eV, with a search for lower electronic states, extrapolated to no smearing. In those the program solves a few k-points and interpolates to the rest, which isn't its default, and the search's trials take a coarser mesh. The other cells' meshes are about as dense. The other methods are such single points on r²SCAN's lowest structures, scaled to their own volume of NiAl: PBEsol (390 eV, lengths × 0.9993) and RPBE (390 eV, lengths × 1.0186). Neighbours are an element's atoms up to 1.25 times as far as its nearest. A Bader charge is left out where the program warned that the basins are ill-defined. A segregation energy is a form's energy less that of the guest's lowest form in the perfect crystal, so a negative one means that the interface binds it. Whether the guest would dissolve or precipitate isn't tested.", "known_errors": "In our tests on 6 cases at interfaces, twice the area moved the lowest segregation energy by 0.04 eV on average (8% of the mean size, and at most 0.11 eV), and the change in the work of separation by 0.07 eV on average (8% of the mean size, and at most 0.18 eV). Harder searches on other potentials found a form over 0.05 eV lower, in the bulk or at the interface, in none of 20 random cases, and on the faces in 4 of 20. None of those tests had a compound wire or SiO2. ", "lab_check": "Too few measurements could be compared to pass or fail our segregation energies at interfaces. Against the only one, a loosely measured enthalpy at Al's interface with Al₂O₃, r²SCAN bound the guest too weakly, by 57% of the measured size.", "clean_interface": {"method": "r²SCAN", "surface_cells_of_wire_and_partner": [10, 14], "angle_between_their_shortest_lattice_vectors_deg": 10.9, "wire_strain_percent": 0, "partner_principal_strains_percent": [1.4, -0.6], "wire_thickness_A": 12.2, "partner_thickness_A": 10.4, "wire_atoms_in_a_full_layer": 20, "wire_atoms_added_at_the_interface": 0, "wires_outer_layers": [{"atoms": 20, "spacing_from_the_partners_first_layer_A": 2.3}], "pairs_across_the_interface": {"Al-C": {"shortest_A": 3.08}, "Al-Si": {"shortest_A": 2.46, "within_2.78_A": {"pairs_per_nm2": 5.2, "mean_A": 2.58}}, "Ni-C": {"shortest_A": 2.21, "within_2.4_A": {"pairs_per_nm2": 0.9, "mean_A": 2.21}}, "Ni-Si": {"shortest_A": 2.33, "within_2.82_A": {"pairs_per_nm2": 11.2, "mean_A": 2.45}}}, "work_of_separation_J_m2": 3.04, "work_of_adhesion_against_a_perfect_face_J_m2": 3.04, "work_of_parting_one_layer_within_the_wire_J_m2": 3.46, "found_by": "learned potentials' searches over translations and the number of the wire's formula units, with the lowest forms relaxed in r²SCAN. The orientation and termination were chosen, and the interface was kept sharp."}, "in_the_perfect_crystal": [{"form": "in place of Ni", "r²SCAN": {"site_without_the_guest": {"neighbours": "8 Al at a mean 2.48 Å and 6 Ni at a mean 2.86 Å", "Voronoi_volume_A3": 11.7}, "guest_to_neighbours_A": {"Al": [2.57, 2.57, 2.57, 2.57, 2.57, 2.57, 2.57, 2.57], "Ni": [2.82, 2.82, 2.82, 2.83, 2.83, 2.83]}, "guest_Voronoi_volume_A3": 12.6, "largest_move_of_the_host_A": 0.1, "guest_Bader_charge_e": -1.78}}], "at_the_interface": [{"form": "in place of Ni, 1.2 Å from the plane", "such_places_per_nm2": 0.86, "r²SCAN": {"site_without_the_guest": {"neighbours": "1 Si at a mean 2.35 Å, 6 Al at a mean 2.47 Å and 4 Ni at a mean 2.89 Å", "Voronoi_volume_A3": 12.8}, "guest_to_neighbours_A": {"Si": [2.38], "Al": [2.57, 2.62, 2.63, 2.64, 2.64, 2.65], "Ni": [2.7, 2.83, 3.01, 3.12], "C": [3.26, 3.41, 3.64]}, "guest_Voronoi_volume_A3": 14.5, "largest_move_of_the_host_A": 0.22, "guest_Bader_charge_e": -1.43, "segregation_energy_eV": -0.97}}, {"form": "in place of Ni, 1.1 Å from the plane", "such_places_per_nm2": 0.86, "r²SCAN": {"site_without_the_guest": {"neighbours": "6 Al at a mean 2.50 Å, 1 Si at a mean 2.40 Å and 4 Ni at a mean 2.91 Å", "Voronoi_volume_A3": 13.1}, "guest_to_neighbours_A": {"Si": [2.42], "Al": [2.54, 2.57, 2.62, 2.65, 2.67, 2.69], "Ni": [2.76, 2.78, 2.91, 3.21], "C": [3.26, 3.29, 3.81, 3.9]}, "guest_Voronoi_volume_A3": 14.3, "largest_move_of_the_host_A": 0.23, "guest_Bader_charge_e": -1.38, "segregation_energy_eV": -0.88}}, {"form": "in place of Ni, 1.2 Å from the plane", "such_places_per_nm2": 0.86, "r²SCAN": {"site_without_the_guest": {"neighbours": "6 Al at a mean 2.50 Å, 1 Si at a mean 2.42 Å, 4 Ni at a mean 2.93 Å and 3 C at a mean 3.54 Å", "Voronoi_volume_A3": 13.3}, "guest_to_neighbours_A": {"Si": [2.42], "Al": [2.46, 2.54, 2.57, 2.73, 2.74, 2.77], "Ni": [2.64, 2.77, 3.12, 3.3], "C": [3.17, 3.49, 3.72]}, "guest_Voronoi_volume_A3": 14.6, "largest_move_of_the_host_A": 0.26, "guest_Bader_charge_e": -1.45, "segregation_energy_eV": -0.68}}, {"form": "in place of Ni, 1.2 Å from the plane", "such_places_per_nm2": 0.86, "r²SCAN": {"site_without_the_guest": {"neighbours": "1 Si at a mean 2.33 Å, 6 Al at a mean 2.47 Å and 4 Ni at a mean 2.85 Å", "Voronoi_volume_A3": 12.5}, "guest_to_neighbours_A": {"Si": [2.36], "Al": [2.57, 2.57, 2.58, 2.67, 2.71, 2.74], "Ni": [2.67, 2.84, 2.95, 3.06]}, "guest_Voronoi_volume_A3": 14.4, "largest_move_of_the_host_A": 0.28, "guest_Bader_charge_e": -1.46, "segregation_energy_eV": -0.66}}, {"form": "in place of Ni, 0.9 Å from the plane", "such_places_per_nm2": 0.86, "r²SCAN": {"site_without_the_guest": {"neighbours": "6 Al at a mean 2.54 Å, 3 Si at a mean 2.77 Å, 4 Ni at a mean 2.95 Å and 3 C at a mean 3.32 Å", "Voronoi_volume_A3": 13.1}, "guest_to_neighbours_A": {"Ni": [2.45, 3.04, 3.05], "Al": [2.55, 2.59, 2.6, 2.65, 2.72, 2.72], "Si": [2.64, 2.81, 3.03], "C": [3.21, 3.36, 3.43]}, "guest_Voronoi_volume_A3": 14.1, "largest_move_of_the_host_A": 0.26, "segregation_energy_eV": -0.59}}, {"form": "in place of Ni, 1.0 Å from the plane (the roomiest site)", "such_places_per_nm2": 0.86, "r²SCAN": {"site_without_the_guest": {"neighbours": "6 Al at a mean 2.53 Å, 2 Si at a mean 2.69 Å, 4 Ni at a mean 2.96 Å and 1 C at a mean 2.94 Å", "Voronoi_volume_A3": 13.4}, "guest_off_that_site_A": 0.4, "guest_to_neighbours_A": {"Al": [2.45, 2.55, 2.6, 2.64, 2.76, 2.82], "Si": [2.49], "Ni": [2.58, 2.62, 3.23], "C": [3.04, 3.7, 3.75]}, "guest_Voronoi_volume_A3": 14.3, "largest_move_of_the_host_A": 0.4, "guest_Bader_charge_e": -1.35, "segregation_energy_eV": -0.47}}, {"form": "in place of Ni, 3.3 Å from the plane (the tightest site)", "such_places_per_nm2": 0.86, "r²SCAN": {"site_without_the_guest": {"neighbours": "8 Al at a mean 2.47 Å and 6 Ni at a mean 2.88 Å", "Voronoi_volume_A3": 11.6}, "guest_to_neighbours_A": {"Al": [2.52, 2.52, 2.54, 2.55, 2.56, 2.58, 2.62, 2.62], "Ni": [2.56, 2.57, 2.8, 2.98, 2.98]}, "guest_Voronoi_volume_A3": 12.4, "largest_move_of_the_host_A": 0.18, "guest_Bader_charge_e": -1.82, "segregation_energy_eV": -0.03}}], "lowest_form": {"segregation_energy_eV": {"r²SCAN": -0.97, "PBEsol": -0.9, "RPBE": -0.9}, "agreement": "The methods agree on the sign. In r²SCAN, PBEsol and RPBE the interface binds the guest. They span 0.07 eV, or 7% of the largest."}, "cohesion": {"method": "The cell is parted between its two materials by 13 Å of vacuum, with a dipole correction, and relaxed. The change in the work of separation is the guest's energy on the faces less that in its lowest form at the interface (Rice and Wang's measure), so a positive one strengthens it and a negative one embrittles it. This is ideal brittle parting, with no plasticity, and it matters only as far as the guest gathers there. r²SCAN relaxed 3 of the potential's forms on the faces. The two materials stay joined at the cell's second interface.", "lab_check": "This sort missed its lab check, of the sign of a guest's effect on adhesion. With the guest in the lowest form that counted on either face, r²SCAN (in some cases r²SCAN+rVV10) had the right sign in 12 of 13 cases where it lowers a measured adhesion, and in 6 of 11 where it raises one (3 of 11 before we found values on oxides' faces unsound, and stopped counting them). With the guest kept on the wire's face those were 9 of 13 and 9 of 11. Most of the measurements are loose, and a bare face can be far more reactive than a real one.", "doubts": ["Some of these results are doubtful; see the notes after them."], "with_the_guest_on_the_face_of_the_wire": {"form": "in place of Ni, 0.3 Å beyond the outermost plane of the face of NiAl", "r²SCAN": {"site_without_the_guest": {"neighbours": "6 Al at a mean 2.46 Å and 4 Ni at a mean 2.84 Å"}, "guest_off_that_site_A": 0.46, "guest_to_neighbours_A": {"Al": [2.55, 2.56, 2.63, 2.63, 2.7, 2.78], "Ni": [2.64, 3.05, 3.14, 3.17]}, "largest_move_of_the_host_A": 0.14, "guest_Bader_charge_e": -1.5, "change_in_work_function_eV": -0.08, "segregation_energy_eV": -1.38}, "change_in_work_of_separation_eV_per_guest": {"r²SCAN": -0.41, "PBEsol": -0.4, "RPBE": -0.31}, "at_this_coverage": {"r²SCAN": {"J_m2": -0.06, "percent_of_the_clean_work": -1.9}}, "agreement": "The methods agree on the sign. In r²SCAN, PBEsol and RPBE it lowers the work of this parting, which isn't the easiest. They span 0.10 eV, or 24% of the largest."}, "with_the_guest_on_the_face_of_the_other_material": {"form": "1.5 Å beyond the outermost plane of the face of SiC, with one Ni site left empty on the other face", "r²SCAN": {"site_without_the_guest": {"neighbours": "6 Al at a mean 2.46 Å and 4 Ni at a mean 2.84 Å"}, "guest_to_neighbours_A": {"C": [2.23], "Si": [2.36, 2.37, 2.37]}, "largest_move_of_the_host_A": 0.12, "guest_Bader_charge_e": 0.18, "change_in_work_function_eV": -0.88, "segregation_energy_eV": -2.14}, "change_in_work_of_separation_eV_per_guest": {"r²SCAN": -1.17, "PBEsol": -1.36, "RPBE": -1.18}, "at_this_coverage": {"r²SCAN": {"J_m2": -0.16, "percent_of_the_clean_work": -5.3}}, "agreement": "The methods agree on the sign. In r²SCAN, PBEsol and RPBE it lowers the work of separation of the interface. They span 0.19 eV, or 14% of the largest."}, "notes_on_the_results": {"doubts": ["In r²SCAN, PBEsol and RPBE, on the faces, the cell without the guest is magnetic, and the guest can change its moments."]}}, "structure": {"about": "The lowest form at the interface, relaxed in r²SCAN, in Å, from the guest outwards. The interface is normal to z.", "cell": [[0.0, 8.099, 0.0], [-14.318, 0.0, 0.0], [-0.861, 0.556, 22.527]], "atoms": "Si 0.00 0.00 0.00; Si 0.27 0.39 2.33; Al 1.64 1.97 -0.17; Al -1.59 2.08 -0.13; Al -1.50 -0.13 -2.16; Al 1.50 -0.16 -2.16; Al -1.48 -2.18 -0.17; Al 1.48 -2.19 -0.18; Ni 0.02 1.81 -2.00; Ni -2.83 0.07 -0.05; Ni 3.00 -0.13 -0.20; Ni 0.00 -2.24 -2.18; C -1.40 -0.17 2.94; C 1.66 -0.73 2.89; Si -1.75 -1.89 2.28; Si 1.29 -2.47 2.27; C 0.65 2.15 2.86; Si -2.75 0.93 2.21; Ni -0.07 3.85 -0.13; Si 3.32 -0.17 2.11; Si -0.69 3.32 2.17; Ni 0.00 -0.11 -4.09; Ni 2.98 1.85 -2.19; Ni -2.92 1.97 -2.19; Ni -2.90 -2.14 -2.13; Ni 2.91 -2.16 -2.15; C -0.39 -3.06 2.91; Si 2.36 2.74 2.22; C -2.40 2.71 2.81; Al 1.49 3.89 -2.10; Al -1.45 3.92 -2.15; Al 1.45 1.90 -4.11; Al -1.43 1.91 -4.13; Al -4.37 1.95 -0.21; Al 4.43 1.85 -0.20; Al -4.32 -0.08 -2.12; Al -4.37 -2.06 -0.20; Al 4.38 -2.16 -0.22; Al 4.37 -0.15 -2.20; Al -1.44 -2.14 -4.18; Al 1.45 -2.16 -4.17; C 3.71 1.56 2.83; Ni 3.06 3.87 0.02; Si -1.40 -0.17 4.80; Ni -3.12 3.99 -0.20; Ni -2.90 -0.10 -4.18; Ni 2.91 -0.12 -4.19; Si 1.67 -0.74 4.77; C -3.47 -2.48 2.83; Si 0.65 2.15 4.76; C -4.45 0.41 2.91; C 2.66 -3.63 2.90; Si -4.85 -1.28 2.21; C -0.03 -1.32 5.40; C 4.70 -1.32 2.80; Si -0.38 -3.06 4.78; Ni -5.71 -0.04 0.10; C -1.05 1.59 5.39; Ni 0.01 3.92 -4.16; Si 4.34 -3.09 2.25; Si -3.76 3.87 2.10; C 2.02 1.01 5.38; Ni 5.85 -0.20 -0.16; Si -2.42 2.72 4.72; Si 3.71 1.56 4.73; Al 4.37 3.91 -2.10; Si 5.42 2.12 2.26; C -3.10 -0.75 5.39; Al -4.37 3.96 -2.22; Al 1.42 -0.10 -6.15; Al -1.43 -0.11 -6.16; Al -4.33 1.92 -4.23; Al 4.35 1.91 -4.24; Si -3.46 -2.48 4.73; Ni 0.01 1.93 -6.07; Al -4.29 -2.13 -4.21; Ni 2.89 3.91 -4.13; Al 4.30 -2.16 -4.22; Si -5.82 1.48 2.20; Ni -2.87 3.93 -4.18; C 3.03 -1.89 5.37; Ni 5.79 1.82 -2.27; Ni -5.76 1.97 -2.23; Ni -5.76 -2.15 -2.23; Si -4.46 0.41 4.77; Ni 5.77 -2.11 -2.28; Ni 0.01 -2.12 -6.21; Si 2.68 -3.64 4.78; C 0.98 3.89 5.41; Si 6.39 -0.73 2.11; Si 4.72 -1.32 4.71; C -2.09 -3.64 5.38; Ni 5.74 3.86 0.62; C -5.46 3.27 2.79; Ni 2.87 1.90 -6.18; C -4.11 2.16 5.36; Ni -5.85 4.01 -0.15; Ni -2.86 1.94 -6.20; Ni -5.72 -0.13 -4.21; Ni 5.77 -0.13 -4.23; Ni 2.86 -2.10 -6.23; Ni -2.85 -2.15 -6.23; C -6.55 -1.90 2.80; C 5.08 0.41 5.34; Si -0.02 -1.32 7.28; Al 7.15 1.92 -0.20; C 6.78 0.97 2.85; Al 7.13 -2.16 -0.21; C 4.06 3.31 5.36; C 5.77 3.89 2.83; Si -1.05 1.59 7.28; Al 7.23 -0.11 -2.17; Al 1.45 -4.14 -6.17; Al -4.28 -0.10 -6.25; Al 4.32 -0.09 -6.23; Al -1.42 -4.15 -6.18; Si 2.02 1.01 7.26; C 0.32 0.44 7.88; Si -5.48 3.29 4.70; Si -3.10 -0.75 7.27; C -5.16 -3.06 5.33; Si -6.81 -3.66 2.16; Si 3.04 -1.89 7.26; C -6.17 -0.17 5.35; Ni 0.03 -0.08 -8.18; Ni 5.74 -4.15 -4.18; Ni -5.75 -4.15 -4.25; Si -6.53 -1.90 4.71; C -1.72 -1.89 7.90; Si 6.78 0.98 4.74; Si 0.99 3.89 7.30; C 1.34 -2.46 7.89; Si -2.08 -3.63 7.28; Si 5.76 3.89 4.74; Al 7.12 3.93 -2.16; C -2.75 1.01 7.89; Al 1.41 1.96 -8.10; Al -1.39 1.91 -8.12; C 6.09 -2.47 5.33; C 3.39 -0.14 7.87; Al 7.18 1.91 -4.29; Al 1.40 -2.09 -8.22; Al 7.18 -2.14 -4.26; Si -4.12 2.16 7.25; Al -1.39 -2.15 -8.23; Al 4.29 -4.15 -6.22; Al -4.29 -4.16 -6.24; C -0.71 3.32 7.95; Ni 2.85 -0.03 -8.19; C 2.36 2.73 7.91; Ni 5.73 -2.11 -6.24; Ni -5.71 -2.14 -6.25; Ni -2.79 -0.14 -8.29; Ni 5.74 1.91 -6.32; Ni -5.72 1.94 -6.34; Si 5.09 0.42 7.24; Si 4.06 3.31 7.26; Ni -0.02 -4.15 -8.24; C -4.80 -1.32 7.86; C -7.19 2.73 5.33; Si -5.15 -3.05 7.23; C 4.42 -3.04 7.84; Al 4.27 -2.07 -8.23; Al 4.26 1.99 -8.27; Si -6.16 -0.16 7.25; Al -4.24 1.89 -8.31; Al -4.25 -2.16 -8.24; Al 7.20 -0.09 -6.28; C -3.79 3.90 7.89; Ni 2.80 -4.08 -8.28; Ni -2.82 -4.21 -8.24; Si 0.32 0.42 9.75; Si 6.10 -2.46 7.22; C 5.43 2.16 7.86; C -5.83 1.60 7.85; Ni 5.75 -0.06 -8.28; Ni -5.66 -0.11 -8.35; Si -1.74 -1.88 9.78; Si 1.38 -2.43 9.78; C 6.46 -0.73 7.85; Si -2.78 1.03 9.78; Ni 0.02 1.94 -10.04; Al -1.32 -0.18 -10.20; Al 1.45 -0.03 -10.21; Si 3.41 -0.17 9.76; Al 7.14 -4.16 -6.28; Si -0.71 3.31 9.87; Si 2.39 2.73 9.83; C -1.38 -0.15 10.43; Ni 0.02 -2.11 -10.34; Si -7.19 2.74 7.23; C 1.70 -0.70 10.40; Ni -2.57 1.87 -10.15; Ni 2.63 2.00 -10.12; Ni 2.81 -1.90 -10.16; C 0.67 2.14 10.51; Ni -2.80 -2.31 -10.15; C -0.34 -3.01 10.44; Ni 5.67 -4.11 -8.33; Ni -5.73 -4.16 -8.29; Si -4.80 -1.32 9.77; C -6.85 -3.62 7.84; Al 4.29 0.05 -10.22; Al -4.14 -0.20 -10.29; Al 1.36 -4.06 -10.24; C -2.44 2.77 10.47; Si 4.43 -3.02 9.72; Al 7.16 -2.11 -8.26; Si -3.80 3.90 9.78; Al 7.17 1.94 -8.38; C 3.77 1.58 10.45; C -3.42 -2.47 10.41; C -4.47 0.43 10.30; Al -1.41 -4.17 -10.36; C 2.74 -3.60 10.32; Si 5.45 2.15 9.77; C 4.78 -1.30 10.34; Si -5.82 1.59 9.75; Si 6.47 -0.75 9.75; Al 4.14 -4.02 -10.27; Ni 5.67 -1.99 -10.17; Ni -5.68 -2.22 -10.17; Ni -5.56 1.85 -10.34; Ni 5.59 2.04 -10.33; Al -4.30 -4.23 -10.30; C -5.51 3.35 10.42; C -6.49 -1.89 10.35; Si -6.85 -3.61 9.73; C 5.77 3.90 10.36; Al 7.22 -0.10 -10.28; C -7.51 1.02 10.35; Al 7.07 -4.07 -10.29"}, "run_times": ["relaxations with the learned potential PET-MAD, which propose the guest's sites, 3 runs (128 to 232 atoms): 78 to 486 s each on 16 vCPUs (AMD EPYC).", "r²SCAN relaxation, 11 runs (128 to 232 atoms): 86 to 908 s each on 8 vCPUs (AMD EPYC, Intel Xeon).", "r²SCAN single point, with a search for lower electronic states, in the DFT code, 3 runs (128 to 232 atoms): 30 to 196 s each on one H200.", "r²SCAN single point, with a search for lower electronic states, in the DFT code, 9 runs (128 to 232 atoms): 261 to 1,102 s each on 16 vCPUs (AMD EPYC, Intel Xeon).", "PBEsol stresses of the perfect crystal, for its lattice, in the DFT code (2 atoms): 5 s on 16 vCPUs (AMD EPYC).", "PBEsol single point, with a search for lower electronic states, in the DFT code, 2 runs (128 to 232 atoms): 62 to 620 s each on 16 vCPUs (AMD EPYC, Intel Xeon).", "PBEsol single point, with a search for lower electronic states, in the DFT code, 3 runs (128 to 232 atoms): 18 to 26 s each on one H200.", "RPBE stresses of the perfect crystal, for its lattice, in the DFT code (2 atoms): 7 s on 16 vCPUs (AMD EPYC).", "RPBE single point, with a search for lower electronic states, in the DFT code, 2 runs (128 to 232 atoms): 151 to 1,466 s each on 16 vCPUs (Intel Xeon).", "RPBE single point, with a search for lower electronic states, in the DFT code, 3 runs (128 to 232 atoms): 18 to 26 s each on one H200.", "r²SCAN relaxation, 2 runs (232 atoms): 18 to 28 s each on one H200.", "r²SCAN relaxation, 6 runs (232 atoms): 18 to 49 s each on one H100.", "r²SCAN single point, with a search for lower electronic states, in the DFT code, 4 runs (232 atoms): 98 to 160 s each on one H100.", "PBEsol single point, with a search for lower electronic states, in the DFT code, 2 runs (232 atoms): 32 to 74 s each on one H100.", "RPBE single point, with a search for lower electronic states, in the DFT code, 2 runs (232 atoms): 35 to 84 s each on one H100."]}